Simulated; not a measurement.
{"formula": "KP4N7", "space_group": "Pnma", "property": "relaxed structure and formation energy", "method": {"name": "r²SCAN", "program": "dft", "known_error": "On compounds other than oxides and halides in our tests, it missed measured formation enthalpies by 0.06 eV per atom and volumes by 1.6% on average. Its competing phases and elements may have used any of our builds. Put on one zero, their energies agreed within 0.13 meV per atom in nine of ten, but about one magnetic run in fifty ended in another state."}, "notes": ["A learned potential took the relaxation's first steps, and DFT finished it. No distortion of lower symmetry was looked for, except any that an order of spins or orbitals brings, so the crystal may be unstable against one.", "The hull is built from a list of measured and predicted phases of these elements, in the same method. Most of those were relaxed by a learned potential and then loosely by DFT, which in a few left the potential's cell as it was.", "A label such as P1 counts that element's sites, in the structure's order.", "The formation energy is relative to bcc K, black P (measured enthalpies usually start from red P or else from white P, which lies higher) and N₂ molecules.", "The gap in r²SCAN is typically 20 to 30% too narrow, by our tests."], "values": {"formation_energy_eV_per_atom": -0.646, "energy_above_hull_meV_per_atom": 0, "cohesive_energy_eV_per_atom": 4.64, "band_gap_eV": 4.48, "gap_is_direct": false, "least_direct_gap_eV": 4.53, "density_g_per_cm3": 3.07, "volume_Å3_per_atom": 11.77, "magnetic_order": "none", "dimensions_of_bonding": 3, "is_polar": false, "nearest_neighbours_Å": {"P–N": 1.57, "K–N": 2.88}, "neighbours": {"K": "12 N at 2.88 to 3.38 Å [1 more N at 3.56 Å]", "P1 and P2": "4 N at 1.57 to 1.73 Å", "N1 and N2": "2 P at 1.58 to 1.60 Å (133 to 136° apart) and 2 K (1 at 2.88 to 2.95 and 1 at 3.29 to 3.36 Å)", "N3": "2 P at 1.57 and 1.60 Å (131° apart) and 2 K at 2.99 and 3.19 Å", "N4": "3 P (1 at 1.70, 1 at 1.71 and 1 at 1.73 Å) and 1 K at 3.38 Å"}, "shortest_distances_of_other_pairs_Å": {"K–P": 3.49}, "lowest_mixture_of_other_formulas": [{"formula": "K3P6N11", "space_group": "P4_132", "share_of_atoms": 0.556, "formation_energy_eV_per_atom": -0.766, "structure_is_from": "the Materials Project"}, {"formula": "P3N5", "space_group": "C2/c", "share_of_atoms": 0.444, "formation_energy_eV_per_atom": -0.421, "structure_is_from": "the Materials Project"}], "energy_above_that_mixture_meV_per_atom": -33}, "structure": {"cell": {"a": 9.86, "b": 12.261, "c": 4.674}, "sites": [["K", "4c", 0.1522, 0.25, 0.238], ["P", "8d", 0.0883, 0.6307, 0.212], ["P", "8d", 0.1564, 0.0005, 0.7193], ["N", "4c", 0.3664, 0.25, 0.797], ["N", "8d", 0.0617, 0.1035, 0.6807], ["N", "8d", 0.1118, 0.6065, 0.8795], ["N", "8d", 0.199, 0.5424, 0.3821]], "relaxed_in": "r²SCAN", "before_relaxation": {"source": "a calculated one from the Materials Project", "space_group": "Pnma", "cell": {"a": 9.843, "b": 12.247, "c": 4.663}, "sites": [["K", "4c", 0.1511, 0.25, 0.2399], ["P", "8d", 0.0883, 0.6308, 0.2115], ["P", "8d", 0.1567, 0.0004, 0.7188], ["N", "4c", 0.3672, 0.25, 0.7968], ["N", "8d", 0.0615, 0.1029, 0.682], ["N", "8d", 0.1127, 0.6066, 0.8794], ["N", "8d", 0.1989, 0.5424, 0.3815]]}}, "notes_on_the_results": {"notes": ["Through its 4 N, P1 shares corners with 5 P (P–N–P 117 to 136°). Through its 4 N, P2 shares corners with 6 P (P–N–P 117 to 133°). That count leaves out K.", "Another structure of this formula, one built by analogy with a form of NaP₄N₇, in space group C2/c, lies 24 meV per atom above the crystal.", "The relaxed crystal is itself among the listed phases, one from the Materials Project, and the Materials Project or the COD lists a sample in its space group.", "No moments survive from a start with parallel spins.", "The band gap is indirect, from the zone-boundary point k = (0.5, 0, 0.5) to a point near k = (0, 0, 0.33). The least direct gap lies at a point near k = (0, 0, 0.35). Here k is in the reciprocal axes of the conventional cell."]}, "run_times": {"relaxation_and_ground_state": ["The learned potential PET-MAD, first guess at the structure, which DFT may not use (48 atoms): 12 s on 4 vCPUs (AMD EPYC).", "r²SCAN single point, 2 runs (48 atoms): 16 s (16 k-points, spin-polarised) and 19 s (72 k-points) on 16 vCPUs (AMD EPYC).", "r²SCAN relaxation (48 atoms, 16 k-points, 7 steps): 18 s on 16 vCPUs (AMD EPYC).", "r²SCAN single point with band energies, 2 runs (48 atoms, 16 k-points): 16 s (bands at 19 k-points) and 30 s (bands at 60 k-points) on 16 vCPUs (AMD EPYC).", "Together these used 27 vCPU-minutes."]}}